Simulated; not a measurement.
{"formula": "Cu3VS4", "space_group": "P-43m", "property": "surface energy and band edges", "of": {"face": "(1 1 1)", "terminations": ["V, with 3 S at 0.74 Å beneath it as cut", "3 Cu, with S at 0.65 Å beneath it as cut"]}, "method": {"name": "r²SCAN on a slab, with HSE06 for the band edges that are marked so", "program": "dft", "known_error": "In our tests on ten faces, ionisation energies were on average 0.4 eV off in HSE06 and 0.8 in r²SCAN, and up to 1.1 and 1.7 too low (MgO), and seven faces' affinities 0.3 and 0.4 eV off on average, and up to 0.9 and 1.2; the surface energy is untested."}, "notes": ["The band edges are the crystal's own, and leave out the face's states in the gap, which either side may hold.", "The slab's two sides differ, so its energy and stress are their means, and any pair of numbers is in the order of the terminations.", "The slab is bare and stoichiometric. A learned potential (PET-OMat) chose its cut and starting positions, from which r²SCAN relaxed it, with its middle held. A reconstruction may have been missed.", "The remaining notes are on the crystal's structure and ground state.", "r²SCAN puts Cu's and Ag's filled d levels too high, so such a compound's gap is typically 0.6 to 1.1 eV too narrow, and can close."], "caution": "Some of these results are doubtful; see the notes after them.", "structure": {"cell": {"a": 5.375}, "sites": [["Cu", "3c", 0, 0.5, 0.5], ["V", "1b", 0.5, 0.5, 0.5], ["S", "4e", 0.2632, 0.2632, 0.2632]], "relaxed_in": "r²SCAN", "starting_structure": "a measured one from the Crystallography Open Database", "slab": {"atoms": 48, "thickness_A": 18.6, "surface_cell": {"a": 7.6, "b": 7.6, "gamma": 60.0}}}, "values": {"mean_surface_energy_J_per_m2": 0.68, "ionisation_energy_eV": [4.38, 5.96], "electron_affinity_eV": [3.19, 4.77], "ionisation_energy_hse06_eV": [4.51, 6.76], "electron_affinity_hse06_eV": [2.48, 4.73], "empty_surface_states_below_conduction_bottom_eV": 1.04, "mean_tensile_surface_stress_averaged_over_directions_N_per_m": 0.3, "outer_atoms_move_out_from_slab_middle_A": [{"V": -0.05}, {"Cu": -0.34}]}, "ground_state": {"method": "r²SCAN", "program": "dft", "energy_above_hull_meV_per_atom": 0, "magnetic_order": "none"}, "notes_on_the_results": {"notes": ["The slab has a gap of at most 0.2 eV, because its faces have states of their own or charge passes between them. Moments or a larger reconstruction could widen the gap and lower the energy.", "HSE06 changes the step in potential across the face by 0.5 eV, far more than usual, so its band edges are less sure.", "The cut breaks 6.0 Cu–S (2.29 Å) and 2.0 V–S (2.20 Å) bonds per nm², besides 6.0 Cu–V (2.69 Å) contacts, for the two new faces together."]}, "run_times": {"this_property": ["The learned potential PET-OMat, first guess at the structure, which DFT may not use (8 atoms): 10 s on 4 vCPUs (AMD EPYC).", "The learned potential PET-OMat, screening and relaxations of candidate slabs, 3 runs (at most 128 atoms): from 46 s (1 face) to 3.6 min (8 faces) on 16 vCPUs, summing to 5.6 min.", "r²SCAN single point, 13 runs: from 7 s (8 atoms, 80 k-points) to 82 s (48 atoms, 16 k-points, cell with vacuum) on 4 vCPUs, summing to 7.7 min.", "r²SCAN single point, 6 runs (cell with vacuum): from 32 s (32 atoms, 64 k-points) to 1.8 min (32 atoms, 121 k-points) on 16 vCPUs (Intel Xeon), summing to 6.4 min.", "r²SCAN relaxation in a fixed cell (48 atoms, 9 k-points, cell with vacuum, 5 steps): 51 s on 4 vCPUs (Intel Xeon 6975P-C).", "r²SCAN relaxation in a fixed cell, 6 runs (cell with vacuum): from 18 s (40 atoms, 9 k-points, 4 steps) to 70 s (48 atoms, 25 k-points, 4 steps) on 16 vCPUs, summing to 3.6 min.", "r²SCAN single point with band energies, 3 runs (cell with vacuum): from 45 s (48 atoms, 64 k-points, bands at 7 k-points) to 1.9 min (40 atoms, 12 k-points, bands at 29 k-points) on 16 vCPUs, summing to 3.8 min.", "r²SCAN single point with band energies, 2 runs (8 atoms, bands at 1 k-point): 5 s (5×5×5 k-mesh) and 5 s (54 k-points) on 4 vCPUs (Intel Xeon).", "HSE06 single point with band energies (8 atoms, 5×5×5 k-mesh, bands at 4 k-points): 28 s on 16 vCPUs (Intel Xeon).", "HSE06 single point, 3 runs (cell with vacuum): from 70 s (32 atoms, 9 k-points) to 5.0 min (48 atoms, 9 k-points) on 16 vCPUs, summing to 7.5 min.", "Together these used 7.9 vCPU-hours.", "These runs were for 4 cuts of its faces together."]}}